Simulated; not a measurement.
{"formula": "AlF3", "space_group": "R-3c", "property": "a dopant's or impurity's charge states, levels and formation energy", "of": {"defect": "Nb on Al's site"}, "series": ["Guests on Al's site in AlF3 (R-3c)", "Nb on Al's site in different crystals"], "results": {"r²SCAN": {"method": {"name": "r²SCAN supercell at one k-point, searched from several starting structures in PBEsol, corrected for its size, and set against HSE06's band edges, with the energies of the states that are stable or nearly so from a larger supercell of 152 atoms", "program": "VASP 6.6.1 for the supercells and the alignment of the band edges, and our DFT code for the host's permittivities, gap in HSE06 and competing phases, with our own scripts for the search, the relaxations and the size correction", "known_error": "As it's run here, against 33 measured levels of 4d and 5d metals on a site (21 in Si or Ge), this method was 0.18 eV off on average, or 14% of the gap (35% at worst), and mostly too high, where guessing mid-gap is 26% off. Any that it didn't find in the gap (5) count as at its edge. That passed our mark. The tests of the method as it's run here weren't blind: the calculation, and our rules for which values count, were refined after results on those cases had been seen, though nothing was fitted to them. Formation energies were checked only for 8 interstitial 3d metals in Si, and were 0.43 eV (16%) from measured ones on average, and mostly too low.", "formation_energies": "They are VASP's, all lowered by 0.16 eV, which is our DFT code's difference from it on single points at a charge of +1, each with its own elements. That is because VASP's PAW files here are lighter."}, "values": {"host_band_gap_in_HSE06_eV": 10.52, "stable_charges": [2, 1, 0, -1], "transition_levels": [{"charges": "+2/+1", "above_valence_band_eV": 3.89, "below_conduction_band_eV": 6.63}, {"charges": "+1/0", "above_valence_band_eV": 6.04, "below_conduction_band_eV": 4.48}, {"charges": "0/-1", "above_valence_band_eV": 8.72, "below_conduction_band_eV": 1.79}], "formation_energy_with_fermi_level_at_valence_band_top_eV": {"+2": -8.52, "+1": -4.63, "0": 1.41, "-1": 10.13, "-2": 21.0}, "formation_energy_with_fermi_level_in_mid_gap_eV": 0.63, "growth_for_these_energies": {"favours_the_defect": "most", "chemical_potentials_from_elements_at_0_K_eV": {"Nb": -1.12, "Al": -4.14}, "in_equilibrium_with": ["solid Nb₂F₅ from the Materials Project", "solid NbF₅ from the Materials Project"]}, "unpaired_electrons": {"+2": 0, "+1": 1, "0": 2, "-1": 3}, "capture_of_a_carrier": {"charge_before": 0, "captures": "hole", "zero_phonon_line_eV": 6.04, "relaxation_energy_eV": 1.46, "mean_phonon_energy_meV": 81, "huang_rhys_factor": 18.0, "classical_barrier_to_nonradiative_capture_eV": 3.59, "emission_peak_if_radiative_eV": 4.58, "emission_width_at_300_K_eV": 0.85}}, "bader_charges": {"method": "Bader's partition of r²SCAN's density in our DFT code, on VASP's structures and spins, in units of e. They are usually much smaller than formal charges.", "by_the_cell's_charge": {"+2": {"guest": 3.23, "atom_that_it_replaces": 2.66, "nearest_neighbours": [{"element": "F", "count": 6, "mean_charge": -0.69, "in_the_perfect_crystal": -0.89}]}, "+1": {"guest": 2.8, "atom_that_it_replaces": 2.66, "nearest_neighbours": [{"element": "F", "count": 6, "mean_charge": -0.76, "in_the_perfect_crystal": -0.89}]}, "0": {"guest": 2.28, "atom_that_it_replaces": 2.66, "nearest_neighbours": [{"element": "F", "count": 6, "mean_charge": -0.82, "in_the_perfect_crystal": -0.89}]}, "−1": {"guest": 1.66, "atom_that_it_replaces": 2.66, "nearest_neighbours": [{"element": "F", "count": 6, "mean_charge": -0.86, "in_the_perfect_crystal": -0.89}]}}}, "second_code": {"method": "Our DFT code repeated the stable states in r²SCAN as single points on VASP's structures and spins, with its own PAW files and its own energies of the elements. It then searched each for a lower electronic state, with the spin free and the atoms held. The structures, the band edges, any change in a larger supercell and any hydrogen-like estimate are taken from the first calculation, so those aren't checked.", "levels_above_valence_band": {"(+2/+1)": {"VASP_eV": 3.89, "dft_eV": 3.98, "difference_as_percent_of_the_gap": 0.8}, "(+1/0)": {"VASP_eV": 6.04, "dft_eV": 6.06, "difference_as_percent_of_the_gap": 0.2}, "(0/−1)": {"VASP_eV": 8.72, "dft_eV": 8.7, "difference_as_percent_of_the_gap": -0.2}}, "formation_energy_from_the_elements_in_mid_gap": {"VASP_eV": 3.8, "dft_eV": 3.65, "difference_as_percent": -4.1}, "search_by_charge": {"+2": "It found no state more than 0.05 eV lower.", "+1": "It found no state more than 0.05 eV lower.", "0": "It found no state more than 0.05 eV lower.", "−1": "It found no state more than 0.05 eV lower."}}, "g0w0": {"method": "Our DFT code ran G₀W₀ from r²SCAN, without spin–orbit coupling, on the host's own cell, with a k-mesh of 3×3×3, and on the defect's closed shells, with the supercell's 64 sites and one k-point. A closed shell's quasiparticle gives the level with the atoms held, and our own code corrects that for the cell's size, taking its charge as a point. VASP's energy of the relaxation that follows is added where an electron leaves, and subtracted where one arrives. A level that takes several electrons at once is the mean of its steps. These levels weren't converged in the cell's size or checked against measurements, and a d or f level can depend strongly on the functional from which G₀W₀ starts.", "host's_gap_eV": 13.68, "levels": {"(+2/+1)": {"r²SCAN's_level_as_percent_of_HSE06's_gap": 37, "G₀W₀'s_level_above_its_valence_band_eV": 5.35, "as_percent_of_its_gap": 39, "steps": [{"from_charge": 2, "to_charge": 1, "G₀W₀'s_level_with_the_atoms_held_eV": 7.0, "r²SCAN's_relaxation_energy_eV": 1.55, "change_in_a_larger_supercell_eV": -0.1}]}}}}, "HSE06": {"method": {"name": "HSE06 supercell at one k-point, with the atoms relaxed from where r²SCAN left them after a search in PBEsol, and also from where the other hybrid did, and corrected for its size, with r²SCAN's changes of energy in a larger supercell of 152 atoms", "program": "Our DFT code, after the semilocal runs in VASP 6.6.1, with our own scripts for the search, the relaxations and the size correction", "known_error": "As it's run here, against 33 measured levels of 4d and 5d metals on a site (21 in Si or Ge), this method was 0.12 eV off on average, or 10% of the gap (32% at worst), and mostly too high, where guessing mid-gap is 26% off. Any that it didn't find in the gap (6) count as at its edge. That passed our mark. The tests of the method as it's run here weren't blind: the calculation, and our rules for which values count, were refined after results on those cases had been seen, though nothing was fitted to them."}, "values": {"host_band_gap_eV": 10.54, "stable_charges": [2, 1, 0, -1], "transition_levels": [{"charges": "+2/+1", "above_valence_band_eV": 3.75, "below_conduction_band_eV": 6.79}, {"charges": "+1/0", "above_valence_band_eV": 5.95, "below_conduction_band_eV": 4.59}, {"charges": "0/-1", "above_valence_band_eV": 8.74, "below_conduction_band_eV": 1.8}], "capture_of_a_carrier": {"charge_before": 0, "captures": "hole", "zero_phonon_line_eV": 5.95, "relaxation_energy_eV": 1.42, "mean_phonon_energy_meV": 83, "huang_rhys_factor": 17.1, "classical_barrier_to_nonradiative_capture_eV": 3.59, "emission_peak_if_radiative_eV": 4.53, "emission_width_at_300_K_eV": 0.84}}}, "DD-RSH-CAM": {"method": {"name": "DD-RSH-CAM supercell at one k-point, with the atoms relaxed from where r²SCAN left them after a search in PBEsol, and also from where the other hybrid did, and corrected for its size, with r²SCAN's changes of energy in a larger supercell of 152 atoms", "program": "Our DFT code, after the semilocal runs in VASP 6.6.1, with our own scripts for the search, the relaxations and the size correction", "known_error": "As it's run here, against 31 measured levels of 4d and 5d metals on a site (21 in Si or Ge), this method was 0.17 eV off on average, or 13% of the gap (32% at worst), and mostly too high, where guessing mid-gap is 25% off. Any that it didn't find in the gap (6) count as at its edge. That passed our mark. It gave no value for 2 more. The tests of the method as it's run here weren't blind: the calculation, and our rules for which values count, were refined after results on those cases had been seen, though nothing was fitted to them."}, "values": {"host_band_gap_eV": 15.53, "stable_charges": [2, 1, 0, -1, -2], "transition_levels": [{"charges": "+2/+1", "above_valence_band_eV": 6.17, "below_conduction_band_eV": 9.35}, {"charges": "+1/0", "above_valence_band_eV": 8.78, "below_conduction_band_eV": 6.75}, {"charges": "0/-1", "above_valence_band_eV": 12.04, "below_conduction_band_eV": 3.49}, {"charges": "-1/-2", "above_valence_band_eV": 14.86, "below_conduction_band_eV": 0.66}], "capture_of_a_carrier": {"charge_before": 0, "captures": "hole", "zero_phonon_line_eV": 8.78, "relaxation_energy_eV": 1.56, "mean_phonon_energy_meV": 88, "huang_rhys_factor": 17.7, "classical_barrier_to_nonradiative_capture_eV": 8.37, "emission_peak_if_radiative_eV": 7.22, "emission_width_at_300_K_eV": 0.9}}}}, "agreement": "The functionals r²SCAN, HSE06 and DD-RSH-CAM agree that this defect can turn positive (a donor level) or negative (an acceptor level), but not on its charges: in r²SCAN and HSE06 it is stable at a charge of +2, +1, 0 and −1; in DD-RSH-CAM at +2, +1, 0, −1 and −2. A level counts here however deep it is, and needn't dope the crystal. Of the levels that can be compared, (0/−1) differs most: r²SCAN, HSE06 and DD-RSH-CAM put it 83%, 83% and 78% of the way up their gaps, and differ by 5% of the gap. These results aren't independent: the hybrids start from r²SCAN's structures and spins, or from each other's, and try no other charge, and r²SCAN takes HSE06's band edges.", "formation_energy_from_the_elements_in_mid_gap": {"about": "The guest comes from its element at 0 K, and any atom that it replaces returns to its own, so no compound limits their chemical potentials. The Fermi level is in the middle of HSE06's gap, and each method has its own lowest charge there. The elements have r²SCAN's structures and magnetic orders in each method, but for weak moments and moves worth under 0.05 eV, and any change that r²SCAN found in a larger supercell is added in each. Unless it's noted otherwise, the r²SCAN and rev-vdW-DF2 values are VASP's, shifted by our DFT code's difference from it on single points in r²SCAN. The HSE06 value comes from the same code and supercells as its levels, with no dispersion forces. The rev-vdW-DF2 value comes from single points in VASP on r²SCAN's structures and spins, at each charge within 0.5 eV of the lowest in r²SCAN. HSE06's and rev-vdW-DF2's formation energies haven't been checked against measurements. HSE06's value rests on elemental Nb, and a hybrid is poorly suited to a metal with partly filled d bands.", "r²SCAN": {"program": "VASP, shifted towards our DFT code", "charge": 1, "energy_eV": 3.65}, "HSE06": {"program": "our DFT code", "charge": 1, "energy_eV": 3.5, "by_charge_with_fermi_level_at_valence_band_top_eV": {"+2": -5.52, "+1": -1.77, "0": 4.18, "−1": 12.92}}, "rev-vdW-DF2": {"program": "VASP, shifted towards our DFT code", "charge": 1, "energy_eV": 3.66}, "agreement": {"on_the_sign": "they agree", "spread_eV": 0.16, "spread_as_percent_of_the_mean_size": 4}}, "explaining_quantities": {"about": "These are for the first supercell, and the charges that came out stable, except those whose energy is only an estimate. Each functional relaxes from the last one's structure, and stops once it's predicted to gain under 8 meV more (16 in r²SCAN, after its first step), so distances may be a few hundredths of an Å off its own minimum, or still the last one's. One k-point can split bonds that should be equal, by as much as 6% for a soft centre in a narrow gap, and so a splitting of that size doesn't show a real distortion. A guest's move off its site may be false too. Orbitals are Kohn–Sham ones at the supercell's one k-point, which misses the band edges, and count from that functional's own valence-band top with no correction for the cell's charge, so they aren't transition levels. The nearest atoms needn't all be bonded.", "host_band_edges_on_r²SCAN's_structure_with_the_mean_potentials_aligned": {"r²SCAN": {"valence_band_top_eV": 0.0, "conduction_band_bottom_eV": 9.08}, "HSE06": {"valence_band_top_eV": -1.18, "conduction_band_bottom_eV": 9.34}}, "host_static_permittivity_in_r²SCAN_principal_values": [4.7, 4.7, 5.0], "r²SCAN": {"moments_and_shares": "within VASP's atomic spheres", "nearest_atoms_of_the_replaced_atom_Å": {"F": [1.8, 1.8, 1.8, 1.8, 1.8, 1.8]}, "by_charge": {"+2": {"no_atom_moved_in_this_functional": true, "nearest_atoms_Å": {"F": [1.89, 1.89, 1.89, 1.89, 1.89, 1.89]}, "guest_off_its_site_Å": 0.0, "largest_move_of_a_host_atom_Å": 0.17, "the_cell's_moment_μB": 0, "highest_filled_orbital": {"eV": 0.1, "percent_on_the_guest": 0}, "lowest_empty_orbital": {"eV": 3.83, "percent_on_the_guest": 81}}, "+1": {"nearest_atoms_Å": {"F": [1.96, 1.96, 1.97, 1.97, 1.99, 1.99]}, "guest_off_its_site_Å": 0.0, "largest_move_of_a_host_atom_Å": 0.24, "the_cell's_moment_μB": 1, "moment_on_the_guest_μB": 0.82, "highest_filled_orbital": {"eV": 4.05, "percent_on_the_guest": 83}, "lowest_empty_orbital": {"eV": 4.87, "percent_on_the_guest": 85}}, "0": {"nearest_atoms_Å": {"F": [2.04, 2.04, 2.04, 2.04, 2.04, 2.04]}, "guest_off_its_site_Å": 0.0, "largest_move_of_a_host_atom_Å": 0.3, "the_cell's_moment_μB": 2, "moment_on_the_guest_μB": 1.61, "highest_filled_orbital": {"eV": 5.89, "percent_on_the_guest": 87}, "lowest_empty_orbital": {"eV": 6.77, "percent_on_the_guest": 88}}, "-1": {"nearest_atoms_Å": {"F": [2.13, 2.13, 2.14, 2.14, 2.14, 2.14]}, "guest_off_its_site_Å": 0.0, "largest_move_of_a_host_atom_Å": 0.41, "the_cell's_moment_μB": 3, "moment_on_the_guest_μB": 2.34, "highest_filled_orbital": {"eV": 7.89, "percent_on_the_guest": 91}, "lowest_empty_orbital": {"eV": 9.87, "percent_on_the_guest": 3}}}}, "HSE06": {"moments_and_shares": "Hirshfeld's and Voronoi's, in our DFT code", "nearest_atoms_of_the_replaced_atom_Å": {"F": [1.8, 1.8, 1.8, 1.8, 1.8, 1.8]}, "by_charge": {"+2": {"nearest_atoms_Å": {"F": [1.88, 1.88, 1.88, 1.88, 1.88, 1.88]}, "guest_off_its_site_Å": 0.0, "largest_move_of_a_host_atom_Å": 0.16, "the_cell's_moment_μB": 0, "highest_filled_orbital": {"eV": 0.12, "percent_on_the_guest": 0}, "lowest_empty_orbital": {"eV": 5.58, "percent_on_the_guest": 66}}, "+1": {"nearest_atoms_Å": {"F": [1.95, 1.95, 1.95, 1.95, 1.97, 1.97]}, "guest_off_its_site_Å": 0.0, "largest_move_of_a_host_atom_Å": 0.22, "the_cell's_moment_μB": 1, "moment_on_the_guest_μB": 0.81, "highest_filled_orbital": {"eV": 4.42, "percent_on_the_guest": 69}, "lowest_empty_orbital": {"eV": 6.83, "percent_on_the_guest": 70}}, "0": {"nearest_atoms_Å": {"F": [2.02, 2.03, 2.03, 2.03, 2.03, 2.03]}, "guest_off_its_site_Å": 0.0, "largest_move_of_a_host_atom_Å": 0.28, "the_cell's_moment_μB": 2, "moment_on_the_guest_μB": 1.64, "highest_filled_orbital": {"eV": 6.3, "percent_on_the_guest": 72}, "lowest_empty_orbital": {"eV": 8.76, "percent_on_the_guest": 72}}, "-1": {"nearest_atoms_Å": {"F": [2.12, 2.12, 2.12, 2.12, 2.12, 2.12]}, "guest_off_its_site_Å": 0.0, "largest_move_of_a_host_atom_Å": 0.39, "the_cell's_moment_μB": 3, "moment_on_the_guest_μB": 2.47, "highest_filled_orbital": {"eV": 8.44, "percent_on_the_guest": 74}, "lowest_empty_orbital": {"eV": 11.34, "percent_on_the_guest": 1}}}}, "DD-RSH-CAM": {"moments_and_shares": "Hirshfeld's and Voronoi's, in our DFT code", "nearest_atoms_of_the_replaced_atom_Å": {"F": [1.77, 1.77, 1.77, 1.77, 1.77, 1.77]}, "by_charge": {"+2": {"nearest_atoms_Å": {"F": [1.86, 1.86, 1.86, 1.86, 1.86, 1.86]}, "guest_off_its_site_Å": 0.0, "largest_move_of_a_host_atom_Å": 0.19, "the_cell's_moment_μB": 0, "highest_filled_orbital": {"eV": 0.05, "percent_on_the_guest": 0}, "lowest_empty_orbital": {"eV": 10.16, "percent_on_the_guest": 67}}, "+1": {"nearest_atoms_Å": {"F": [1.92, 1.92, 1.92, 1.92, 1.95, 1.95]}, "guest_off_its_site_Å": 0.0, "largest_move_of_a_host_atom_Å": 0.25, "the_cell's_moment_μB": 1, "moment_on_the_guest_μB": 0.82, "highest_filled_orbital": {"eV": 4.8, "percent_on_the_guest": 70}, "lowest_empty_orbital": {"eV": 11.77, "percent_on_the_guest": 70}}, "0": {"nearest_atoms_Å": {"F": [2.01, 2.01, 2.01, 2.01, 2.01, 2.01]}, "guest_off_its_site_Å": 0.0, "largest_move_of_a_host_atom_Å": 0.32, "the_cell's_moment_μB": 2, "moment_on_the_guest_μB": 1.66, "highest_filled_orbital": {"eV": 7.0, "percent_on_the_guest": 73}, "lowest_empty_orbital": {"eV": 13.98, "percent_on_the_guest": 70}}, "-1": {"nearest_atoms_Å": {"F": [2.1, 2.11, 2.11, 2.11, 2.11, 2.11]}, "guest_off_its_site_Å": 0.0, "largest_move_of_a_host_atom_Å": 0.45, "the_cell's_moment_μB": 3, "moment_on_the_guest_μB": 2.5, "highest_filled_orbital": {"eV": 9.6, "percent_on_the_guest": 75}, "lowest_empty_orbital": {"eV": 16.34, "percent_on_the_guest": 1}}, "-2": {"nearest_atoms_Å": {"F": [2.02, 2.08, 2.09, 2.1, 2.12, 2.4]}, "guest_off_its_site_Å": 0.57, "largest_move_of_a_host_atom_Å": 1.76, "the_cell's_moment_μB": 2, "moment_on_the_guest_μB": 1.69, "highest_filled_orbital": {"eV": 9.59, "percent_on_the_guest": 32}, "lowest_empty_orbital": {"eV": 16.36, "percent_on_the_guest": 9}}}}}, "structure": {"host": {"relaxed_in": "r²SCAN", "relaxed_by": "our DFT code", "cell": {"a": 4.884, "c": 12.484}, "sites": [["Al", "6b", 0, 0, 0], ["F", "18e", 0.4135, 0, 0.25]], "starting_structure": "a measured one from the Crystallography Open Database"}, "defect_in_r²SCAN": {"supercell_vectors_Å": [[-4.884, -8.459, 0.0], [-9.768, 0.0, 0.0], [-4.884, -2.82, -8.323]], "the_16_nearest_atoms_from_the_guest_by_charge_Å": {"+2": [["F", -0.56, -1.44, -1.09], ["F", 1.53, 0.23, -1.09], ["F", 0.97, -1.21, 1.09], ["F", -1.53, -0.23, 1.09], ["F", -0.97, 1.21, -1.09], ["F", 0.56, 1.44, 1.09], ["F", -2.0, -2.74, 0.98], ["F", -3.38, 0.37, -0.98], ["F", 3.38, -0.36, 0.98], ["F", 1.37, -3.11, -0.98], ["F", 2.0, 2.75, -0.98], ["F", -1.37, 3.11, 0.98], ["Al", 2.53, 1.49, -2.17], ["Al", 0.03, -2.94, -2.17], ["Al", -2.56, 1.45, -2.17], ["Al", -2.54, -1.49, 2.17]], "+1": [["F", -1.0, 1.22, -1.17], ["F", 1.0, -1.22, 1.17], ["F", 0.61, 1.48, 1.15], ["F", -0.61, -1.47, -1.15], ["F", -1.62, -0.22, 1.14], ["F", 1.62, 0.22, -1.14], ["F", 1.38, -3.12, -0.99], ["F", -1.38, 3.12, 0.99], ["F", -2.02, -2.76, 0.99], ["F", 2.02, 2.76, -1.0], ["F", -3.4, 0.36, -1.01], ["F", 3.41, -0.36, 1.0], ["Al", -2.51, -1.45, 2.14], ["Al", 2.52, 1.45, -2.14], ["Al", 0.01, -2.9, -2.15], ["Al", 0.0, 2.9, 2.15]], "0": [["F", 1.66, 0.2, -1.18], ["F", -1.66, -0.2, 1.18], ["F", -0.65, -1.53, -1.18], ["F", -1.0, 1.33, -1.18], ["F", 0.65, 1.53, 1.19], ["F", 1.0, -1.33, 1.18], ["F", 2.01, 2.77, -1.0], ["F", -2.01, -2.77, 1.0], ["F", 1.39, -3.13, -1.0], ["F", -1.39, 3.13, 1.0], ["F", -3.41, 0.36, -1.0], ["F", 3.41, -0.36, 1.01], ["Al", 2.5, 1.43, -2.12], ["Al", -0.01, -2.88, -2.13], ["Al", -2.5, -1.43, 2.13], ["Al", -2.49, 1.45, -2.13]], "-1": [["F", -1.78, -0.16, 1.17], ["F", 1.78, 0.16, -1.17], ["F", -0.75, -1.62, -1.17], ["F", 0.75, 1.62, 1.17], ["F", 1.03, -1.46, 1.17], ["F", -1.03, 1.46, -1.17], ["Al", -2.5, -1.41, 2.1], ["Al", 2.5, 1.41, -2.1], ["Al", -0.03, -2.87, -2.11], ["Al", 2.47, -1.46, 2.11], ["Al", -2.47, 1.46, -2.11], ["Al", 0.03, 2.87, 2.11], ["F", -2.01, -2.78, 1.0], ["F", 2.01, 2.78, -1.0], ["F", 1.4, -3.13, -1.0], ["F", -1.4, 3.13, 1.0]]}}}, "notes": {"on all the methods": ["Charges from +2 to −2 were calculated, in a supercell of 64 atoms whose images lie 9.8 Å apart. There, at one mean-value k-point, away from Γ, VASP relaxed 64 defect structures with PBEsol, and then, with r²SCAN, the best at each charge that the defect held. A relaxation stops, often at its first step in the second functional, once it is predicted to gain under 4 meV more in the first or 8 meV in the second (16 after its first step), and that gain is counted. One that runs out of steps may have up to 50 meV left. The size correction (after Kumagai and Oba) uses a static permittivity of 4.7 to 5.0 by axis. Of the structures in PBEsol, 36 began from random distortions, at charges of +2, +1, 0, −1 and −2, and seven of these came to no usable end. Where PBEsol left other forms near the best there, the lowest few were relaxed in r²SCAN too. Last, four in PBEsol began from the best structure of a nearby charge. That stage found no clearly lower state that is counted.", "Only the nearest neighbours are listed, so longer bonds may be left out.", "Every value leaves out spin–orbit coupling, which in r²SCAN hardly changes the host's gap.", "The host was relaxed with its symmetry kept. On a coarser k-mesh that both codes took, VASP's gap with the supercell's PAW files differs from our DFT code's in HSE06 by −0.041 eV (−0.4%), and in DD-RSH-CAM by −0.172 eV (−1.1%). The conduction-band bottom is set by our DFT code's gap, so depths below it from VASP's cells would change by as much against VASP's own.", "DD-RSH-CAM's share of exact exchange comes from the electronic permittivity in r²SCAN, and wasn't made self-consistent. Fitted to the screening in the random-phase approximation on r²SCAN's bands, its inverse range is 1.55 Å⁻¹.", "The search can still miss a lower structure. In 91 settled defects of a random sample, twelve further random starting structures at each charge that they held lowered the least energy at some Fermi level by over 0.1 eV in 11, in r²SCAN's first supercell. The median of those falls was 0.4 eV (17% of the gap), and the largest 1.9 eV. Counting unstable charges too, 27 of 424 states fell by over 0.1 eV. This record's values include no such further random structures.", "To scale any error here, 0.1 eV is 0.95% of this crystal's gap in HSE06. The tests and other runs of ours that the methods' notes cite mostly used earlier builds of the programs."], "on r²SCAN": ["Aligned by the mean electrostatic potential, HSE06's valence-band top lies 1.18 eV below r²SCAN's, and its conduction-band bottom 0.26 eV above r²SCAN's, whose gap is 9.08 eV with the supercell's settings. Unless it is said below, a deep level stays put while those edges move, so its depth changes by that edge's shift.", "With r²SCAN, VASP also relaxed the states that are stable or nearly so in a larger supercell, of 152 atoms whose images lie 12.5 Å apart, and corrected them likewise. That changed their energies by +0.18 eV at +2, +0.08 eV at +1, −0.05 eV at 0 and −0.20 eV at −1. The results include those changes, while the structures and the relaxation that follows a capture are the first cell's. Any other charge takes the change of the nearest one that was repeated. Counting from the valence-band top, the first cell alone gave (+2/+1) at 3.99 eV; (+1/0) at 6.16 eV; (0/−1) at 8.88 eV. A still larger cell might move (+2/+1), (+1/0) and (0/−1) by up to as much again, either way.", "At a charge of +2, it has 6 F at 1.89 Å, where Al had 6 F at 1.80 Å. At a charge of +1, with one unpaired electron and 92% of the atoms' spin on one Nb, it has 6 F at 1.96 to 1.99 Å, where Al had 6 F at 1.80 Å. At a charge of 0, with two unpaired electrons and 93% of the atoms' spin on one Nb, it has 6 F at 2.04 Å, where Al had 6 F at 1.80 Å. At a charge of −1, with three unpaired electrons and 94% of the atoms' spin on one Nb, it has 6 F at 2.13 Å, where Al had 6 F at 1.80 Å.", "At a charge of 0 the defect can capture a hole from the valence-band top, which frees 6.04 eV. The atoms then move, by 1.2 amu^½ Å in mass-weighted distance, and give 1.46 eV to phonons, so the emission peaks at 4.58 eV. Of that relaxation, 0.67 eV is the correction for the cell's size, mostly for the ions' polarisation beyond it. The motion and its forces are only those within the cell. By the forces that set off that motion, the phonons' mean energy is 81 meV, and so the Huang–Rhys factor is 18. That makes the band 0.81 eV wide at half its height in the cold, and 0.85 eV at 300 K. The two states' parabolas cross 3.6 eV up, which is the classical barrier to capture without light. Any error in HSE06's gap passes into these energies. Stiff modes rule the phonons' mean energy, so the Huang–Rhys factor is a lower bound. This isn't the light of a transition within Nb's own d or f shells, which wasn't calculated. The hole is taken from its band's edge, though by this method it first traps itself in this crystal, by 1.62 eV, which would lower the zero-phonon line by as much. In our tests of an earlier version of this method in GaN, emission peaks were 0.15 to 0.9 eV too low, or 4 to 26% of its gap.", "Where Nb has a partly filled d or f shell, its levels are less sure, since r²SCAN misplaces such a shell.", "F₂ is taken as no richer than at 1000 K and 1 bar, and all else is at 0 K. With the Fermi level less than 4.63 eV above the valence-band top, or less than 0.38 eV below the conduction-band bottom, its energy is below zero, so it would form until it had pushed the Fermi level back.", "The size correction reaches 2.0 eV in the first supercell, so the energy at a charge of +2 is less sure. HSE06 often makes so wide a gap too narrow, by a few tenths of an eV or, in the widest, by over 2 eV, so levels may lie further from one edge or both than is given, and one just inside the true gap may be missed. The edges' error also passes into the formation energies of charged states, and of those with a shallow or localised carrier.", "The chemical potentials rest on energies at 0 K in r²SCAN, by our DFT code, of the elements, the host and any competing phases, each relaxed within its symmetry and searched for lower magnetic states in small cells. Those phases were picked from lists of known and predicted crystals by earlier calculations and learned potentials' estimates, so one may have been missed. Unmeasured cells that seem to be only the host with a little of the guest weren't counted.", "The potentials depend on a compound that is made of molecules, and is counted as a solid at 0 K. If it's a gas in a real growth, the defect's cost could differ by an eV or more."], "on HSE06": ["Our DFT code then relaxed the perfect cell and six of the defect's structures in HSE06, on the same lattice. The perfect cell's atoms moved by up to 0.01 Å, which gained 0.02 eV, and the defect's structures were given the same moves beforehand. The valence-band top and the gap of 10.54 eV are HSE06's by our DFT code for the crystal's own cell, whose atoms were relaxed likewise, but on a k-mesh and with its symmetry kept. That widened the gap by 0.03 eV.", "At each structure's end our DFT code searched for a lower electronic state, with the net spin free. The atoms were held in that search, so it can miss a state that is lower only once they have moved. For the states that count it found none more than 0.03 eV lower.", "At a charge of −2 the defect was also relaxed from the structure and spin that it has in DD-RSH-CAM, which gave no clearly lower state that it holds tightly.", "With r²SCAN, VASP also relaxed the states that are stable or nearly so in a larger supercell, of 152 atoms whose images lie 12.5 Å apart, and corrected them likewise. That changed their energies by +0.18 eV at +2, +0.08 eV at +1, −0.05 eV at 0 and −0.20 eV at −1. HSE06 wasn't run in that cell, and its energies at those charges are given the same changes. A still larger cell might move a level by up to as much again, either way. Any other charge takes the change of the nearest one that was repeated.", "As the Fermi level rises through the gap, the defect's charge goes from +2 to +1, then 0, then −1. (+2/+1) lies 3.75 eV above the valence-band top and 6.79 eV below the conduction-band bottom. (+1/0) lies 5.95 eV above the valence-band top and 4.59 eV below the conduction-band bottom. (0/−1) lies 8.74 eV above the valence-band top and 1.80 eV below the conduction-band bottom.", "Counting from the valence-band top, the study from r²SCAN's energies, in HSE06's gap of 10.52 eV on r²SCAN's structure, has (+2/+1) at 3.89 eV; (+1/0) at 6.04 eV; (0/−1) at 8.72 eV.", "At a charge of +2, it has 6 F at 1.88 Å, where Al had 6 F at 1.80 Å. At a charge of +1, with one unpaired electron and 81% of the atoms' spin on one Nb, it has 6 F at 1.95 to 1.97 Å, where Al had 6 F at 1.80 Å. At a charge of 0, with two unpaired electrons and 82% of the atoms' spin on one Nb, it has 6 F at 2.03 Å, where Al had 6 F at 1.80 Å. At a charge of −1, with three unpaired electrons and 82% of the atoms' spin on one Nb, it has 6 F at 2.12 Å, where Al had 6 F at 1.80 Å.", "The defect's own relaxation in HSE06 gained 0.02 eV at +2, 0.04 eV at +1, 0.01 eV at 0, 0.01 eV at −1 and 0.02 eV at −2.", "At a charge of 0 the defect can capture a hole from the valence-band top, which frees 5.95 eV. The atoms then move, by 1.3 amu^½ Å in mass-weighted distance, and give 1.42 eV to phonons, so the emission peaks at 4.53 eV. Of that relaxation, 0.69 eV is the correction for the cell's size, mostly for the ions' polarisation beyond it. The motion and its forces are only those within the cell. By the forces that set off that motion, the phonons' mean energy is 83 meV, and so the Huang–Rhys factor is 17. That makes the band 0.81 eV wide at half its height in the cold, and 0.84 eV at 300 K. The two states' parabolas cross 3.6 eV up, which is the classical barrier to capture without light. Any error in HSE06's gap passes into these energies. Stiff modes rule the phonons' mean energy, so the Huang–Rhys factor is a lower bound. This isn't the light of a transition within Nb's own d or f shells, which wasn't calculated. This hybrid's light, as it's calculated here, wasn't checked against measurement.", "Where Nb has a partly filled d or f shell, its levels are less sure, since its starting structures and spins come from semilocal functionals, and a hybrid too can misplace such a shell.", "HSE06 often makes so wide a gap too narrow, by a few tenths of an eV or, in the widest, by over 2 eV, so levels may lie further from one edge or both than is given, and one just inside the true gap may be missed."], "on DD-RSH-CAM": ["Our DFT code then relaxed the perfect cell and six of the defect's structures in DD-RSH-CAM, on the same lattice. The perfect cell's atoms moved by up to 0.14 Å, which gained 0.98 eV, and the defect's structures were given the same moves beforehand. The valence-band top and the gap of 15.53 eV are DD-RSH-CAM's by our DFT code for the crystal's own cell, whose atoms were relaxed likewise, but on a k-mesh and with its symmetry kept. That widened the gap by 0.12 eV. DD-RSH-CAM's share of exact exchange falls from 100% at short range to 51% at long range, which is the inverse of the crystal's electronic permittivity, and is half way between at 0.3 Å.", "At each structure's end our DFT code searched for a lower electronic state, with the net spin free. The atoms were held in that search, so it can miss a state that is lower only once they have moved. For the states that count it found none more than 0.03 eV lower.", "At a charge of −2 the defect was also relaxed from the structure and spin that it has in HSE06, which gave no clearly lower state that it holds tightly.", "With r²SCAN, VASP also relaxed the states that are stable or nearly so in a larger supercell, of 152 atoms whose images lie 12.5 Å apart, and corrected them likewise. That changed their energies by +0.18 eV at +2, +0.08 eV at +1, −0.05 eV at 0 and −0.20 eV at −1. DD-RSH-CAM wasn't run in that cell, and its energies at those charges are given the same changes. A still larger cell might move a level by up to as much again, either way. Any other charge takes the change of the nearest one that was repeated.", "As the Fermi level rises through the gap, the defect's charge goes from +2 to +1, then 0, then −1, then −2. (+2/+1) lies 6.17 eV above the valence-band top and 9.35 eV below the conduction-band bottom. (+1/0) lies 8.78 eV above the valence-band top and 6.75 eV below the conduction-band bottom. (0/−1) lies 12.04 eV above the valence-band top and 3.49 eV below the conduction-band bottom. (−1/−2) lies 14.86 eV above the valence-band top and 0.66 eV below the conduction-band bottom.", "Counting from the valence-band top, the study from r²SCAN's energies, in HSE06's gap of 10.5 eV, has (+2/+1) at 3.89 eV; (+1/0) at 6.04 eV; (0/−1) at 8.72 eV. That puts (+2/+1) 6.63 eV, (+1/0) 4.48 eV and (0/−1) 1.79 eV below HSE06's conduction-band bottom.", "At a charge of +2, it has 6 F at 1.86 Å, where Al had 6 F at 1.77 Å. At a charge of +1, with one unpaired electron and 82% of the atoms' spin on one Nb, it has 6 F at 1.92 to 1.95 Å, where Al had 6 F at 1.77 Å. At a charge of 0, with two unpaired electrons and 83% of the atoms' spin on one Nb, it has 6 F at 2.01 Å, where Al had 6 F at 1.77 Å. At a charge of −1, with three unpaired electrons and 84% of the atoms' spin on one Nb, it has 6 F at 2.11 Å, where Al had 6 F at 1.77 Å. At a charge of −2, with two unpaired electrons and 84% of the atoms' spin on one Nb, it has 6 F at 2.02 to 2.40 Å, where Al had 6 F at 1.77 Å, and lies 0.6 Å off the site, and one F atom has moved 1.8 Å off its site.", "The defect's own relaxation in DD-RSH-CAM gained 0.05 eV at +2, 0.05 eV at +1, 0.07 eV at 0, 0.15 eV at −1 and 0.33 eV at −2.", "At a charge of 0 the defect can capture a hole from the valence-band top, which frees 8.78 eV. The atoms then move, by 1.4 amu^½ Å in mass-weighted distance, and give 1.56 eV to phonons, so the emission peaks at 7.22 eV. Of that relaxation, 0.68 eV is the correction for the cell's size, mostly for the ions' polarisation beyond it. The motion and its forces are only those within the cell. By the forces that set off that motion, the phonons' mean energy is 88 meV, and so the Huang–Rhys factor is 18. That makes the band 0.87 eV wide at half its height in the cold, and 0.90 eV at 300 K. The two states' parabolas cross 8.4 eV up, which is the classical barrier to capture without light. Any error in DD-RSH-CAM's gap passes into these energies. Stiff modes rule the phonons' mean energy, so the Huang–Rhys factor is a lower bound. This isn't the light of a transition within Nb's own d or f shells, which wasn't calculated. This hybrid's light, as it's calculated here, wasn't checked against measurement.", "Where Nb has a partly filled d or f shell, its levels are less sure, since its starting structures and spins come from semilocal functionals, and a hybrid too can misplace such a shell.", "In our tests on seven alkali halides, DD-RSH-CAM's gap was within 0.45 eV of the measured one in five, and 0.8 and 1.3 eV too wide in the two fluorides. So this gap may be too wide, and levels may lie nearer one edge or both than is given."]}, "run_times": ["HSE06 single point, with a search for lower states, in our DFT code, 2 runs (64 atoms): 109 to 774 s each on 8 vCPUs (AMD EPYC).", "HSE06 relaxation, with a search for lower states, in our DFT code, 7 runs (64 atoms): 71 to 1,244 s each on 8 vCPUs (AMD EPYC, Intel Xeon).", "HSE06 band edges of the host in our DFT code (8 atoms): 6 s on 16 vCPUs (AMD EPYC).", "HSE06 relaxation of the host's own cell in our DFT code (8 atoms): 19 s on 8 vCPUs (AMD EPYC).", "HSE06 band edges of the host in our DFT code (8 atoms): 10 s on 8 vCPUs (AMD EPYC).", "DD-RSH-CAM single point, with a search for lower states, in our DFT code, 2 runs (64 atoms): 190 to 1,943 s each on 8 vCPUs (AMD EPYC).", "DD-RSH-CAM relaxation, with a search for lower states, in our DFT code, 7 runs (64 atoms): 182 to 2,621 s each on 8 vCPUs (AMD EPYC, Intel Xeon).", "DD-RSH-CAM band edges of the host in our DFT code (8 atoms): 11 s on 16 vCPUs (AMD EPYC).", "DD-RSH-CAM relaxation of the host's own cell in our DFT code (8 atoms): 32 s on 8 vCPUs (AMD EPYC).", "DD-RSH-CAM band edges of the host in our DFT code (8 atoms): 18 s on 8 vCPUs (AMD EPYC).", "HSE06 single point of a reference in our DFT code, 2 runs (1 atoms): 11 to 20 s each on 8 vCPUs (AMD EPYC).", "r²SCAN single point, with a search for lower states, in our DFT code, 5 runs (64 atoms): 21 to 207 s each on 8 vCPUs (AMD EPYC, Intel Xeon).", "r²SCAN single point of a reference in our DFT code, 2 runs (1 atoms): 3 to 15 s each on 8 vCPUs (AMD EPYC, Intel Xeon).", "G₀W₀ of the host in our DFT code (8 atoms): 5 s on 16 vCPUs (AMD EPYC).", "G₀W₀ of a doped supercell in our DFT code (64 atoms): 38 s on 16 vCPUs (Intel Xeon)."]}